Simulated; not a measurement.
{"material": "amorphous SiO₂/largely crystalline HfO₂ with an oxide layer of 75% Ac and 25% Y", "family": "dipole layers between amorphous silica and largely crystalline hafnia", "design": {"dopant": "Y", "codopant": "Ac", "share": 75}, "added_cations_1e14_per_cm2": {"Ac": 5.44, "Y": 1.81}, "method": "Learned potentials made this structure. NEP89 quenched the two films, and PET-MAD relaxed them, and then, with every mass set to 25 u, melted the middle of the stack at 5000 K, held it at 3200 K for 4.5 ps, cooled it to 1400 K in 9 ps and then to 100 K, and relaxed it. r²SCAN at 500 eV (PAW, Γ point, dipole correction) then relaxed it for up to 12 steps, towards 0.12 eV/Å. Atoms tagged 0 stayed where the potentials put them, and those tagged 2 moved as one body. The undoped stacks' and crystalline oxides' values were calculated beforehand in the DFT code, with the same PAW files. A threshold shift is the vacuum step of a blank, which is the same stack with a layer of HfO₂, less this stack's.", "check_against_measurements": "This method missed its check: for six elements, differences between mean shifts were 0.32 V off, where 0.25 was allowed and predicting no change gives 0.44. That supports a large change's direction, and not its size. The other quantities are unchecked. No measured shift was compared for Ac. Measured with Y alone, in other stacks: −0.14 V for 0.1 nm of its oxide, and −0.22 V for 0.7 nm (Zheng et al., IEEE Transactions on Electron Devices, 2022).", "limits": "There is no silicon channel, gate metal or fixed charge, and the layer was put at the interface by hand. The potentials have no explicit long-range electrostatics. PET-MAD's energies favour large dipoles more than r²SCAN's do, so it probably exaggerates differences between layers. The slab's free faces can set its gap. The melt's height is fixed by an assumed volume for each oxide, which the added thickness mostly repeats.", "note": "This is one small glass. Its step scatters from glass to glass by 0.6 to 1.2 V, depending on the layer, so only the mean of many is a prediction. A state's shares are as the DFT code divides it among the atoms, and another division would give other shares.", "zero_of_the_shifts": "The blank only adds HfO₂ to HfO₂, which should shift nothing, yet its vacuum step lies 0.26 ± 0.05 V from that of the stack with no layer, for an unknown cause. So the zero of these shifts is unsure by about that much, and those from the blank were mostly more negative than the measured ones.", "threshold_shift_of_all_cells_V": {"mean": -0.555, "standard_error": 0.07, "cells": 128, "mean_from_the_stack_with_no_layer": -0.291}, "r2SCAN": {"vacuum_step_hafnia_less_silica_eV": -0.722, "slab_gap_eV": 4.072, "highest_filled_state_shares": {"Si": 0.0, "O": 0.95, "Hf": 0.05, "Ac": 0.0, "Y": 0.0}, "lowest_empty_state_shares": {"Si": 0.05, "O": 0.62, "Hf": 0.2, "Ac": 0.08, "Y": 0.05}, "threshold_shift_V": -1.195, "largest_force_left_eV_per_angstrom": 0.117, "dopants": {"Ac": {"effective_coordination_number": 5.6, "oxygen_bond_angstrom": 2.545, "share_of_its_oxygens_on_Si": 0.62, "share_of_its_oxygens_on_Hf": 0.38}, "Y": {"effective_coordination_number": 6.17, "oxygen_bond_angstrom": 2.336, "share_of_its_oxygens_on_Si": 0.69, "share_of_its_oxygens_on_Hf": 0.69}}, "Si_O_Si_bridges": 38, "oxygens_on_one_Si": 20, "O_O_bonds": 0}, "structure_from_the_learned_potentials": {"cell_angstrom": [10.5, 10.5, 30.0], "elements": "Si Si O O Si O Si O O O O O Si O O O Si O O O O Si O O Si O O O O O Si O O O O O O Si O O Si O O O Si O O O O O O Si O Si O O O Si O Si Si O Si Si Si Si Si O Si O Si O O O O Hf O Hf O O Hf O O Hf Hf Hf O Hf Hf O Hf O O O O O O O O Hf Hf O O O Hf Hf O Hf O O O O O Hf O O Hf Hf O O O Hf O O O O O Hf O O O Hf Hf O O O O Hf Hf Hf O O O O Ac O O O O Y Ac O O O Ac O Ac Ac Y Ac O O O O", "tags": "11101100101010010100111100111001100011101110011100100000011110100000011022212222111112112111122221212221221222112112221111211121112221221121212111111111111111111111", "positions_angstrom": [[0.674, 7.658, 10.653], [0.222, 4.845, 11.158], [9.587, 7.789, 10.116], [8.092, 8.083, 7.92], [0.134, 2.462, 9.16], [8.438, 10.17, 11.428], [3.524, 4.917, 7.946], [3.116, 3.634, 7.002], [3.16, 2.583, 14.744], [4.098, 6.416, 5.454], [4.363, 3.248, 11.769], [0.769, 2.7, 6.025], [10.19, 10.457, 15.389], [2.774, 8.664, 6.424], [2.64, 6.227, 7.587], [7.639, 1.699, 9.925], [5.498, 5.743, 6.086], [0.487, 3.447, 10.402], [1.29, 6.825, 5.498], [4.812, 10.078, 6.018], [4.223, 9.268, 10.888], [4.919, 3.554, 10.284], [0.581, 7.758, 12.274], [2.401, 0.616, 10.702], [6.309, 0.128, 6.212], [5.06, 5.32, 7.593], [9.076, 0.988, 14.717], [7.144, 6.54, 11.474], [3.741, 4.438, 9.511], [6.863, 2.955, 7.656], [2.055, 2.389, 6.981], [5.193, 2.197, 9.42], [7.43, 6.867, 14.448], [10.346, 6.828, 7.839], [1.585, 2.335, 8.539], [8.13, 5.674, 8.934], [1.058, 0.006, 14.452], [8.812, 1.074, 10.861], [10.128, 3.309, 14.31], [6.619, 6.899, 6.03], [10.244, 4.316, 15.617], [10.096, 1.114, 9.848], [7.456, 2.838, 13.848], [3.594, 10.123, 8.453], [2.75, 7.057, 6.193], [1.106, 4.708, 12.491], [6.407, 4.306, 10.528], [9.316, 1.983, 12.176], [6.418, 1.572, 5.453], [9.166, 7.465, 5.598], [9.071, 4.918, 11.275], [3.431, 10.082, 6.847], [10.021, 4.987, 6.088], [7.791, 7.989, 6.313], [2.642, 0.963, 6.483], [6.151, 4.342, 5.479], [6.517, 0.387, 7.797], [4.462, 9.334, 12.486], [1.785, 8.623, 9.964], [2.962, 9.824, 9.958], [3.804, 4.008, 15.229], [9.66, 3.036, 8.008], [7.656, 5.365, 10.491], [9.029, 7.041, 8.76], [10.364, 6.546, 6.228], [6.956, 3.012, 6.022], [6.589, 1.735, 8.683], [8.534, 3.008, 5.626], [9.867, 3.431, 6.433], [8.762, 4.844, 15.962], [8.972, 2.309, 13.74], [7.341, 9.453, 5.76], [5.883, 7.356, 24.541], [8.276, 9.105, 22.534], [3.076, 0.355, 24.488], [2.151, 6.246, 16.935], [5.554, 2.106, 22.73], [9.692, 0.352, 23.019], [5.883, 0.356, 24.541], [3.026, 9.107, 22.531], [3.027, 9.087, 20.445], [4.142, 9.183, 18.785], [9.55, 3.53, 20.814], [3.02, 1.956, 20.272], [10.336, 3.77, 18.994], [7.027, 9.105, 24.118], [4.141, 0.365, 20.89], [8.02, 2.087, 20.465], [4.441, 7.356, 23.014], [1.662, 10.45, 19.884], [2.754, 9.522, 14.781], [9.145, 2.028, 18.701], [6.322, 8.987, 17.517], [5.554, 5.605, 22.729], [3.025, 2.107, 22.532], [0.634, 0.352, 24.544], [3.025, 5.609, 22.532], [0.592, 7.245, 17.533], [8.324, 3.857, 24.493], [0.006, 6.929, 19.414], [1.779, 5.603, 24.119], [5.883, 3.857, 24.543], [0.304, 9.104, 22.731], [1.717, 7.49, 20.381], [7.028, 5.605, 24.119], [1.778, 2.103, 24.119], [6.818, 7.765, 19.954], [7.028, 2.105, 24.119], [0.633, 3.854, 24.547], [3.074, 3.856, 24.487], [6.329, 6.15, 17.491], [4.279, 7.319, 20.796], [8.275, 2.107, 22.535], [5.41, 7.506, 18.643], [3.052, 4.302, 16.639], [3.075, 7.356, 24.49], [9.691, 7.353, 23.019], [4.442, 3.857, 23.015], [1.288, 5.188, 19.355], [6.665, 3.174, 19.684], [6.292, 1.349, 16.933], [2.996, 5.761, 20.368], [0.303, 5.604, 22.732], [3.569, 6.378, 18.429], [9.259, 5.46, 18.66], [9.434, 7.522, 20.951], [0.303, 2.104, 22.734], [5.55, 0.212, 18.386], [3.756, 5.212, 14.149], [9.439, 0.366, 20.815], [0.635, 7.353, 24.544], [1.78, 9.102, 24.118], [9.691, 3.853, 23.02], [9.506, 9.03, 18.847], [8.324, 7.356, 24.494], [8.324, 0.354, 24.492], [3.923, 1.657, 18.492], [8.155, 9.057, 20.46], [4.443, 0.357, 23.016], [10.429, 0.367, 18.98], [5.553, 9.106, 22.728], [6.973, 0.274, 19.839], [8.275, 5.608, 22.534], [3.674, 3.844, 20.654], [8.33, 7.338, 16.629], [9.462, 9.034, 15.25], [1.351, 2.281, 19.058], [3.519, 8.204, 13.244], [5.968, 9.406, 13.041], [2.315, 1.993, 16.927], [5.683, 1.153, 14.711], [2.534, 7.643, 15.579], [5.398, 3.701, 15.426], [3.732, 0.154, 13.254], [6.92, 3.837, 17.496], [0.846, 5.513, 15.297], [6.342, 5.108, 13.508], [2.248, 2.232, 12.305], [1.977, 6.45, 13.548], [8.31, 8.344, 12.742], [0.374, 3.504, 16.89], [3.637, 0.16, 16.056], [0.305, 0.418, 16.871], [0.904, 6.064, 10.313]]}, "structure_after_r2SCAN": {"cell_angstrom": [10.5, 10.5, 30.0], "elements": "Si Si O O Si O Si O O O O O Si O O O Si O O O O Si O O Si O O O O O Si O O O O O O Si O O Si O O O Si O O O O O O Si O Si O O O Si O Si Si O Si Si Si Si Si O Si O Si O O O O Hf O Hf O O Hf O O Hf Hf Hf O Hf Hf O Hf O O O O O O O O Hf Hf O O O Hf Hf O Hf O O O O O Hf O O Hf Hf O O O Hf O O O O O Hf O O O Hf Hf O O O O Hf Hf Hf O O O O Ac O O O O Y Ac O O O Ac O Ac Ac Y Ac O O O O", "tags": "11101100101010010100111100111001100011101110011100100000011110100000011022212222111112112111122221212221221222112112221111211121112221221121212111111111111111111111", "positions_angstrom": [[0.626, 7.609, 10.614], [0.072, 4.764, 11.119], [9.552, 7.783, 10.105], [8.092, 8.083, 7.92], [0.11, 2.382, 9.126], [8.265, 10.048, 11.18], [3.524, 4.917, 7.946], [3.116, 3.634, 7.002], [2.814, 2.38, 14.646], [4.098, 6.416, 5.454], [4.271, 3.141, 11.737], [0.769, 2.7, 6.025], [9.853, 10.266, 15.24], [2.774, 8.664, 6.424], [2.64, 6.227, 7.587], [7.646, 1.762, 9.891], [5.498, 5.743, 6.086], [0.365, 3.359, 10.382], [1.29, 6.825, 5.498], [4.812, 10.078, 6.018], [4.083, 9.138, 10.866], [4.842, 3.473, 10.268], [0.554, 7.758, 12.222], [2.266, 0.523, 10.619], [6.309, 0.128, 6.212], [5.06, 5.32, 7.593], [8.749, 0.756, 14.486], [7.0, 6.499, 11.37], [3.706, 4.415, 9.496], [6.863, 2.955, 7.656], [2.055, 2.389, 6.981], [5.158, 2.143, 9.377], [7.02, 6.841, 14.26], [10.346, 6.828, 7.839], [1.585, 2.335, 8.539], [8.13, 5.674, 8.934], [0.804, -0.124, 14.451], [8.771, 0.944, 10.727], [9.854, 3.093, 14.213], [6.619, 6.899, 6.03], [9.804, 4.188, 15.448], [10.056, 0.992, 9.708], [7.223, 2.663, 13.534], [3.594, 10.123, 8.453], [2.75, 7.057, 6.193], [0.903, 4.597, 12.47], [6.317, 4.246, 10.472], [9.307, 1.785, 12.064], [6.418, 1.572, 5.453], [9.166, 7.465, 5.598], [8.937, 4.844, 11.251], [3.431, 10.082, 6.847], [10.021, 4.987, 6.088], [7.791, 7.989, 6.313], [2.642, 0.963, 6.483], [6.151, 4.342, 5.479], [6.517, 0.387, 7.797], [4.276, 9.203, 12.468], [1.724, 8.526, 9.847], [2.881, 9.745, 9.911], [3.456, 3.82, 15.102], [9.66, 3.036, 8.008], [7.554, 5.322, 10.439], [9.029, 7.041, 8.76], [10.364, 6.546, 6.228], [6.956, 3.012, 6.022], [6.589, 1.735, 8.683], [8.534, 3.008, 5.626], [9.867, 3.431, 6.433], [8.289, 4.683, 15.658], [8.731, 2.118, 13.555], [7.341, 9.453, 5.76], [5.112, 7.1, 24.336], [7.505, 8.849, 22.329], [2.305, 0.099, 24.284], [1.604, 6.054, 16.745], [4.783, 1.85, 22.525], [8.922, 0.096, 22.814], [5.112, 0.1, 24.336], [2.255, 8.851, 22.327], [2.376, 8.843, 20.225], [3.496, 8.942, 18.574], [8.83, 3.272, 20.64], [2.382, 1.718, 20.077], [9.703, 3.514, 18.863], [6.256, 8.849, 23.914], [3.425, 0.108, 20.724], [7.308, 1.811, 20.245], [3.67, 7.1, 22.809], [0.987, 10.184, 19.678], [2.507, 9.366, 14.723], [8.493, 1.811, 18.502], [5.683, 8.75, 17.242], [4.783, 5.349, 22.524], [2.254, 1.851, 22.327], [-0.137, 0.096, 24.34], [2.254, 5.353, 22.327], [0.04, 6.978, 17.415], [7.553, 3.601, 24.288], [-0.633, 6.645, 19.267], [1.008, 5.347, 23.914], [5.112, 3.601, 24.338], [-0.467, 8.848, 22.526], [1.068, 7.25, 20.188], [6.257, 5.349, 23.914], [1.008, 1.847, 23.914], [6.164, 7.508, 19.704], [6.257, 1.849, 23.915], [-0.138, 3.598, 24.342], [2.303, 3.599, 24.282], [5.718, 5.96, 17.237], [3.598, 7.094, 20.64], [7.504, 1.851, 22.33], [4.778, 7.283, 18.378], [2.616, 4.124, 16.461], [2.304, 7.1, 24.285], [8.92, 7.097, 22.814], [3.671, 3.601, 22.81], [0.59, 4.907, 19.393], [5.984, 2.933, 19.515], [5.861, 1.188, 16.762], [2.36, 5.515, 20.194], [-0.468, 5.348, 22.528], [2.953, 6.106, 18.284], [8.626, 5.185, 18.452], [8.735, 7.292, 20.737], [-0.468, 1.848, 22.529], [4.894, -0.01, 18.001], [3.42, 5.013, 14.011], [8.739, 0.108, 20.618], [-0.136, 7.097, 24.339], [1.009, 8.846, 23.913], [8.92, 3.597, 22.815], [8.829, 8.816, 18.616], [7.553, 7.1, 24.289], [7.554, 0.098, 24.287], [3.298, 1.458, 18.317], [7.461, 8.827, 20.224], [3.672, 0.101, 22.811], [9.779, 0.132, 18.793], [4.783, 8.85, 22.524], [6.275, 0.014, 19.56], [7.504, 5.352, 22.329], [3.044, 3.596, 20.521], [7.775, 7.21, 16.462], [9.17, 8.828, 15.104], [0.718, 2.05, 18.907], [3.426, 8.026, 13.252], [5.784, 9.426, 12.98], [1.78, 1.85, 16.748], [5.443, 1.078, 14.463], [2.128, 7.49, 15.491], [5.055, 3.522, 15.253], [3.452, -0.015, 13.198], [6.457, 3.673, 17.361], [0.405, 5.378, 15.117], [6.03, 4.987, 13.352], [1.994, 2.132, 12.252], [1.756, 6.345, 13.474], [8.12, 8.289, 12.66], [-0.097, 3.428, 16.776], [3.365, -0.07, 16.054], [-0.204, 0.279, 16.746], [0.79, 5.989, 10.305]]}, "run_times": ["melt and quench of 2 cells with the learned potential PET-MAD, 64 runs (164 atoms): 2,298 to 8,428 s each on 4 vCPUs (AMD EPYC, Intel Xeon).", "r²SCAN relaxation, 128 runs (164 atoms): 363 to 3,059 s each on 16 vCPUs (AMD EPYC, Intel Xeon).", "HSE06 single point, 4 runs (164 atoms): 1,008 to 1,417 s each on 16 vCPUs (AMD EPYC, Intel Xeon)."]}